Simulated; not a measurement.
{"material": "perovskite CaTiO₃ with 2 Sr for Ca and 2 Zr for Ti in 8 formula units, with its cations in a quasi-random order, stress-free", "wanted": "its permittivity, soft modes and gap, as a capacitor's dielectric", "series": ["perovskite ATiO₃ with 2 Sr for A and 2 Zr for Ti in 8 formula units, with its cations in a quasi-random order, stress-free: A changes", "perovskite CaTiO₃ with n times 1 Sr for Ca and 1 Zr for Ti, with its cations in a quasi-random order, stress-free: the share changes", "perovskite CaTiO₃ with 2 M for Ca and 2 Zr for Ti in 8 formula units, with its cations in a quasi-random order, stress-free: M changes", "perovskite CaTiO₃ with 2 Sr for Ca and 2 M for Ti in 8 formula units, with its cations in a quasi-random order, stress-free: M changes", "perovskite CaTiO₃ with 2 Sr for Ca in 8 formula units, made neutral, with its cations in a quasi-random order, stress-free: what makes it neutral changes"], "method": "Plane-wave PAW DFT in VASP 6.6.1 (a patched build, r10), at 0 K and without spin, in a neutral periodic cell, Ca₆Sr₂Ti₆Zr₂O₂₄. It has a cutoff of 600 eV, mostly the GW potentials, a correction for Pulay stress, and 8 k-points, moved a quarter of a step off Γ. Its cations' order is the one in that cell whose pair correlations are nearest to a random alloy's. The learned potential PET-MAD searched for distortions from 34 shaken starts, and PBEsol relaxed its lowest 3 minima and went on from the lowest. As the cell repeats, its added Sr and Zr atoms form endless rows of sites under 4 Å apart. Each functional relaxed the atoms and the lattice itself, and went on downhill wherever a vibration at Γ was unstable, alone or with a strain, whose stiffness was taken from the learned potential. So only distortions with this cell's period were tried. Force constants are by central differences: along all 117 directions in PBEsol, and along the soft and polar ones (17 in r²SCAN+rVV10 and 19 in the LDA) in the others, with PBEsol's between the rest. Optical permittivities and Born charges are by perturbation theory, which VASP doesn't have for meta-GGAs. So each permittivity that is labelled r²SCAN+rVV10 has that functional's structure and forces, but PBEsol's optical part and Born charges on that structure. For fields of 1 MV/cm, the atoms are relaxed at fixed strain under the field's forces on their zero-field Born charges, with the symmetry that the field leaves. Gaps are on a finer mesh through Γ. A hybrid's is for the r²SCAN+rVV10 structure, as PBEsol's gap there plus the hybrid's change from it on a coarse mesh. The dielectric-dependent hybrid is PBE0 with its share of exact exchange set to 1 over PBEsol's mean optical permittivity there.", "definitions": "Permittivities are relative and at fixed strain, for one domain with classical ions at 0 K, and have no part from moving walls, hopping defects or carriers. a, b and c are the conventional axes of the ideal perovskite structure, as this cell deforms them. Where it shears them, values along a, b and c are along the three perpendicular directions that lie nearest to them. A mean is a third of the trace. A numerical range is for every force constant being 0.1 eV/Å² stiffer or softer, and a permittivity is given as over a value where a direction that carries a dipole is too flat to resolve. The permittivity between two fields is the change in electric displacement over the change in field, each applied to the relaxed cell. An axis's soft mode is the lowest transverse vibration that gives at least a tenth of the ions' permittivity along it, or else the one that gives most. Where several give about a tenth, a slight change in the forces can change which that is. A negative frequency is an imaginary one. A polar distortion is one that allows a polarisation which the ions on their ideal sites wouldn't, and may be only a dopant's off-centring. Shifts are from the nearest ideal sites, less the anions' mean shift. Their polarisation has no part from the electrons, and includes that of the atoms that move around a dopant or vacancy, which isn't ferroelectricity. Space groups hold within 0.012 Å, and coordinations are Hoppe's effective ones. A cell's framework is the bonds of the cations on Ti's sites, up to 1.3 times each one's mean length. The cell counts as its phase while it keeps most of the ideal framework's bonds, gains few others, and keeps roughly its shape, so it may be tilted, distorted, or rebuilt around a dopant.", "known_errors": ["Against measurements, where the first method is judged by marks that were set beforehand. In these checks alone, a cell with any polar distortion counts as having a 1/ε of 0, since none of the measured crystals is ferroelectric.", "1/ε of titanates and KTaO₃ at room temperature, in r²SCAN+rVV10, PBEsol and the LDA: 5 values are off by a mean 46%, 61% and 32%, or with signs −43%, −61% and −12% (mark 20%). That misses. Scored again afterwards, with each polar cell's own permittivity: 5 values are off by a mean 36%, 42% and 32%, or with signs −33%, −41% and −12%.", "1/ε of rutile, titanates and BaZrO₃ under 50 K, in r²SCAN+rVV10, PBEsol and the LDA: 6 values are off by a mean 32%, 49% and 31%, or with signs −27%, −49% and −2.7% (mark 20%). That misses.", "1/ε between undoped oxides or their axes, in r²SCAN+rVV10, PBEsol and the LDA: 20 changes are off by 23%, 24% and 26% of their mean size (mark 50%); the sign is right in 20, 20 and 20 of 20 (mark 80%). That passes. Scored again afterwards, with each polar cell's own permittivity: 20 changes are off by 24%, 26% and 26% of their mean size; the sign is right in 20, 19 and 20 of 20.", "1/ε with doping or alloying, in rutile, perovskites and MgO, where Al in rutile has only a sign, in r²SCAN+rVV10, PBEsol and the LDA: 7 changes are off by 132%, 122% and 136% of their mean size (mark 50%); the sign is right in 8, 5 and 7 of 10 (mark 80%). That misses. Scored again afterwards, with each polar cell's own permittivity: 7 changes are off by 62%, 72% and 63% of their mean size; the sign is right in 8, 6 and 7 of 10.", "Whether a crystal, alloy or strained film is ferroelectric when cold, in r²SCAN+rVV10, PBEsol and the LDA: it's right in 17, 15 and 17 of 19 (mark 80%). That passes.", "SrTiO₃'s permittivity between ±1 MV/cm at room temperature, from a fit that is probably extrapolated, and which of two directions in rutile a field lowers more, in r²SCAN+rVV10, PBEsol and the LDA: 1 value is off by 39%, 54% and 17%, or with signs 39%, 54% and 17% (mark 30%); the sign is right in 1, 1 and 1 of 1 (mark 100%). That misses.", "Undoped oxides' soft modes at room temperature, in r²SCAN+rVV10, PBEsol and the LDA: 11 values are off by a mean 17%, 27% and 15%, or with signs −14%, −27% and −9% (mark 15%). That misses.", "Undoped oxides' lattice constants at room temperature, in r²SCAN+rVV10, PBEsol and the LDA: 12 values are off by a mean 0.2%, 0.3% and 1.2%, or with signs −0.2%, −0.3% and −1.2% (mark 0.5%). That passes.", "Undoped oxides' optical permittivity, which for the first method is PBEsol's on its structure, in r²SCAN+rVV10, PBEsol and the LDA: 7 values are off by a mean 15%, 16% and 15%, or with signs 15%, 16% and 15% (mark 10%). That misses.", "Undoped oxides' gaps, mostly optical ones, in HSE06, the dielectric-dependent hybrid, r²SCAN+rVV10, PBEsol and the LDA: 18 values are off by a mean 8%, 6%, 29%, 42% and 40%, or with signs −2.6%, 3.0%, −29%, −42% and −40% (mark 10%); 11 changes are off by 38%, 20%, 38%, 48% and 43% of their mean size (mark 50%); the sign is right in 10, 11, 10, 9 and 10 of 11 (mark 80%). That passes.", "Undoped CaTiO₃'s permittivity in r²SCAN+rVV10 is about 290 to 590 along its axes, against a measured 170 at room temperature (quoted by Železný and others).", "A ferroelectric cell's permittivity is that of one frozen domain. So a dopant or strain that makes it more polar can lower it here, and yet raise it at room temperature, by bringing the Curie point nearer. No such permittivity has a check against measurements.", "A finer k-mesh moved a soft mode's force constant by up to 0.1 eV/Å² in rutile, anatase and SrTiO₃, which is about 3% of a permittivity of 100, and 30% of one of 1,000. Equivalent axes can differ by as much. Four cases were repeated whole on finer meshes, which moved their gaps by under 1%.", "In the first 63 repeats in Quantum ESPRESSO, with other potentials, PBEsol's 1/ε differed by a median 3%. Soft crystals differed more: KTaO₃'s permittivity was about 330 here and 2,500 there, and BaO's 109 and 75.", "A doped cell is one arrangement, and not an average over them. So the arrangement, and the cell's shape, can decide the sign of a change, and of a trend with the share.", "The learned potential slightly favours polar forms. Of the first 135 cells that were searched again from another seed, two ended lower, by 1 and 4 meV per formula unit. "], "doubts": ["Some of these results are doubtful; see the notes after them."], "static_permittivity_along_a_b_c": {"r²SCAN+rVV10": [36.4, 174, 174], "PBEsol": [35.1, 268, 268], "LDA": [39.6, 153, 153]}, "principal_static_permittivities": {"r²SCAN+rVV10": [36.2, 138, 210], "PBEsol": [34.5, 173, 365], "LDA": [39.5, 107, 198]}, "optical_permittivity_along_a_b_c": {"PBEsol on the r²SCAN+rVV10 structure": [5.23, 5.58, 5.58], "PBEsol": [5.21, 5.56, 5.56], "LDA": [5.36, 5.64, 5.64]}, "along c (the most polarisable axis in PBEsol)": {"static_permittivity's_numerical_range": {"r²SCAN+rVV10": [149, 217], "PBEsol": [198, 498], "LDA": [129, 200]}, "permittivity_between_fields_of_±1_MV_per_cm": {"r²SCAN+rVV10": 124, "PBEsol": 144, "LDA": 126}, "polarisation_gained_in_each_field_uC_per_cm2": {"r²SCAN+rVV10": [11.81, 10.02], "PBEsol": [13.0, 12.24], "LDA": [9.2, 12.98]}, "energy_stored_in_each_field_J_per_cm3": {"r²SCAN+rVV10": [5.08, 4.32], "PBEsol": [5.09, 4.81], "LDA": [4.09, 5.71]}}, "soft_mode_along_a_b_c_per_cm": {"r²SCAN+rVV10": [80, 58, 58], "PBEsol": [83, 41, 41], "LDA": [79, 51, 51]}, "its_share_of_the_ions'_permittivity": {"r²SCAN+rVV10": [0.34, 0.46, 0.46], "PBEsol": [0.27, 0.58, 0.58], "LDA": [0.35, 0.37, 0.37]}, "the_cell's_lowest_and_highest_optical_vibration_per_cm": {"PBEsol": [41, 806]}, "gap_eV": {"r²SCAN+rVV10": 3.08, "PBEsol": 2.68, "LDA": 2.67, "HSE06": 4.25, "dielectric-dependent hybrid": 4.37}, "dielectric-dependent_hybrid's_share_of_exact_exchange": 0.183, "space_group": {"r²SCAN+rVV10": "Cc, with a polar distortion", "PBEsol": "Cc, with a polar distortion", "LDA": "Cc, with a polar distortion"}, "a_b_c_A": {"r²SCAN+rVV10": [3.944, 3.871, 3.871], "PBEsol": [3.946, 3.862, 3.862], "LDA": [3.889, 3.83, 3.83]}, "angles_deg": {"r²SCAN+rVV10": [90.0, 89.8, 90.2], "PBEsol": [90.0, 89.7, 90.3], "LDA": [90.0, 89.7, 90.3]}, "volume_per_formula_unit_A3": {"r²SCAN+rVV10": 59.09, "PBEsol": 58.85, "LDA": 57.04}, "mean_polar_shift_of_Ti_along_a_b_c_A": {"r²SCAN+rVV10": [-0.171, 0.004, -0.004], "PBEsol": [-0.18, 0.002, -0.002], "LDA": [-0.154, -0.012, 0.012]}, "mean_angle_at_the_anions_that_join_octahedra_deg": {"r²SCAN+rVV10": 154.6, "PBEsol": 154.0, "LDA": 153.8}, "what_explains_them_in_r²SCAN+rVV10": {"by_element": {"Sr": {"mean_bond_A": 2.663, "shortest_bond_A": 2.548, "coordination": 9.6, "largest_shift_A": 0.21, "mean_PBEsol_born_charge_along_a_b_c_e": [2.61, 2.43, 2.43]}, "Ca": {"mean_bond_A": 2.475, "shortest_bond_A": 2.304, "coordination": 7.3, "largest_shift_A": 0.49, "mean_PBEsol_born_charge_along_a_b_c_e": [2.56, 2.49, 2.49]}, "Ti": {"mean_bond_A": 1.939, "shortest_bond_A": 1.814, "coordination": 5.4, "largest_shift_A": 0.19, "mean_PBEsol_born_charge_along_a_b_c_e": [5.55, 6.35, 6.35]}, "Zr": {"mean_bond_A": 2.069, "shortest_bond_A": 2.018, "coordination": 6.0, "largest_shift_A": 0.08, "mean_PBEsol_born_charge_along_a_b_c_e": [5.87, 6.35, 6.35]}, "O": {"largest_shift_A": 0.58, "mean_PBEsol_born_charge_along_a_b_c_e": [-2.73, -2.94, -2.94]}}, "framework's_bonds": {"ideal": 48, "lost": 0, "new": 0}, "valence_edge": {"over_the_mean_potential_at_the_oxygen_cores_eV": 121.83, "elements'_shares": {"O": 0.95}}, "conduction_edge": {"over_the_mean_potential_at_the_oxygen_cores_eV": 124.91, "elements'_shares": {"Ti": 0.85, "Zr": 0.06, "O": 0.05}}}, "changes": {"from": "perovskite CaTiO₃, stress-free", "1000 over the mean static permittivity": {"r²SCAN+rVV10": 5.8, "PBEsol": 5.0, "LDA": 3.5, "methods_agree_on_the_sign": "yes", "note": "In PBEsol this change is only an estimate, since a direction in the cell that it's compared with is too flat to resolve. With a force constant of 0.02 eV/Å² there, 1000 over that cell's permittivity is 0.2, but it could be from 0 to 0.9."}, "the permittivity between fields of ±1 MV/cm along the most polarisable axis": {"r²SCAN+rVV10": -67.0, "PBEsol": -64.0, "LDA": -23.0, "methods_agree_on_the_sign": "yes"}, "the gap, in eV": {"r²SCAN+rVV10": 0.24, "PBEsol": 0.25, "LDA": 0.25, "HSE06": 0.28, "dielectric-dependent hybrid": 0.51, "methods_agree_on_the_sign": "yes"}}, "r²SCAN+rVV10_structure": {"cell_A": [[7.888, -0.016, 0.016], [-0.016, 7.742, -0.001], [0.016, -0.001, 7.742]], "fractional_positions": {"Sr": "0.9820 0.9971 0.0069; 0.4820 0.9931 0.0029", "Ca": "0.0001 0.9878 0.4889; 0.9468 0.5117 0.0064; 0.0185 0.5096 0.4947; 0.4468 0.9936 0.4883; 0.5001 0.5111 0.0122; 0.5185 0.5053 0.4904", "Ti": "0.2353 0.2581 0.2462; 0.2382 0.7435 0.2465; 0.2350 0.7429 0.7524; 0.7350 0.2476 0.2571; 0.7382 0.7535 0.2565; 0.7353 0.7538 0.7419", "Zr": "0.2508 0.2572 0.7521; 0.7508 0.2479 0.7428", "O": "0.3156 0.2786 0.0110; 0.0111 0.2835 0.2021; 0.2351 0.9968 0.2225; 0.2002 0.2136 0.4910; 0.0038 0.3062 0.7990; 0.2211 0.9896 0.7847; 0.2861 0.7157 0.0021; 0.0054 0.7179 0.2273; 0.2820 0.5005 0.2943; 0.2179 0.7824 0.4991; 0.0095 0.6977 0.7741; 0.3057 0.5114 0.7007; 0.7211 0.2153 0.0104; 0.5095 0.2259 0.3023; 0.7861 0.9979 0.2843; 0.8057 0.2993 0.4886; 0.5038 0.2010 0.6938; 0.8156 0.9890 0.7214; 0.7351 0.7775 0.0032; 0.5054 0.7727 0.2821; 0.7179 0.5009 0.2176; 0.7820 0.7057 0.4995; 0.5111 0.7979 0.7165; 0.7002 0.5090 0.7864"}}, "notes_on_the_results": {"doubts": ["In PBEsol and the LDA a vibration that carries a dipole is so soft that the static permittivity along c (the most polarisable axis in PBEsol) is uncertain by more than 20%.", "In r²SCAN+rVV10, PBEsol and the LDA the cell is polar, so its permittivity may be a frozen ferroelectric's, and far from that at room temperature."]}, "run_times": ["a search with the learned potential PET-MAD, 3 runs (20 to 40 atoms): 70 to 261 s each on 16 vCPUs (AMD EPYC).", "PBEsol relaxation in VASP, 4 runs (40 atoms): 372 to 840 s each on 32 vCPUs (AMD EPYC, Intel Xeon).", "PBEsol forces on displaced atoms in VASP, 7 runs (40 atoms): 1,127 to 1,910 s each on 32 vCPUs (AMD EPYC, Intel Xeon).", "r²SCAN+rVV10 relaxation in VASP, 2 runs (40 atoms): 601 to 1,423 s each on 32 vCPUs (AMD EPYC, Intel Xeon).", "PBEsol permittivity and Born charges by perturbation theory in VASP, 2 runs (40 atoms): 1,608 to 2,660 s each on 32 vCPUs (AMD EPYC).", "r²SCAN+rVV10 forces on displaced atoms in VASP, 4 runs (40 atoms): 1,352 to 1,584 s each on 32 vCPUs (AMD EPYC).", "r²SCAN+rVV10 relaxation under constant forces in VASP, 4 runs (40 atoms): 1,232 to 1,867 s each on 32 vCPUs (AMD EPYC, Intel Xeon).", "r²SCAN+rVV10 levels on a fine mesh in VASP (40 atoms): 796 s on 32 vCPUs (AMD EPYC).", "PBEsol relaxation under constant forces in VASP, 2 runs (40 atoms): 481 to 686 s each on 32 vCPUs (AMD EPYC, Intel Xeon).", "PBEsol levels on a fine mesh in VASP, 2 runs (40 atoms): 627 to 645 s each on 32 vCPUs (AMD EPYC).", "LDA relaxation in VASP (40 atoms): 370 s on 32 vCPUs (Intel Xeon).", "LDA forces on displaced atoms in VASP, 4 runs (40 atoms): 166 to 944 s each on 32 vCPUs (AMD EPYC, Intel Xeon).", "LDA permittivity and Born charges by perturbation theory in VASP (40 atoms): 1,644 s on 32 vCPUs (AMD EPYC).", "LDA relaxation under constant forces in VASP, 2 runs (40 atoms): 517 to 791 s each on 32 vCPUs (AMD EPYC).", "LDA levels on a fine mesh in VASP (40 atoms): 511 s on 32 vCPUs (AMD EPYC).", "HSE06 single point in VASP, 3 runs (20 to 40 atoms): 455 to 933 s each on 32 vCPUs (AMD EPYC).", "dielectric-dependent hybrid single point in VASP (40 atoms): 903 s on 32 vCPUs (AMD EPYC).", "PBEsol relaxation in VASP, 4 runs (20 atoms): 103 to 218 s each on 16 vCPUs (AMD EPYC, Intel Xeon).", "PBEsol forces on displaced atoms in VASP, 4 runs (20 atoms): 511 to 692 s each on 16 vCPUs (AMD EPYC, Intel Xeon).", "r²SCAN+rVV10 relaxation in VASP, 2 runs (20 atoms): 630 to 877 s each on 16 vCPUs (AMD EPYC).", "PBEsol permittivity and Born charges by perturbation theory in VASP, 2 runs (20 atoms): 721 to 872 s each on 16 vCPUs (AMD EPYC).", "r²SCAN+rVV10 forces on displaced atoms in VASP, 5 runs (20 atoms): 498 to 1,066 s each on 16 vCPUs (AMD EPYC, Intel Xeon).", "LDA relaxation in VASP, 2 runs (20 atoms): 141 to 265 s each on 16 vCPUs (AMD EPYC).", "LDA forces on displaced atoms in VASP, 4 runs (20 atoms): 151 to 689 s each on 16 vCPUs (AMD EPYC).", "PBEsol levels on a fine mesh in VASP, 2 runs (20 atoms): 107 to 223 s each on 16 vCPUs (AMD EPYC, Intel Xeon)."]}